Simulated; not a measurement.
{"formula": "KNaSmNbO5", "space_group": "P4/nmm", "property": "Bader charges", "method": {"name": "r²SCAN, with Bader's analysis of the density", "program": "our DFT code", "known_error": "In our tests on ten compounds of lanthanides with 4f in the core, our DFT code's charge on the lanthanide was 0.03 to 0.08 e higher than VASP's, and no other element's differed by more."}, "notes": ["Sites are numbered by element in the order of the structure's list, and are given only where an element's atoms differ by 0.05 e or more.", "A Bader charge is not an oxidation state: in a salt it's usually smaller, and in an alloy it also counts how the atoms share the space.", "Our own script averages the atoms' charges, and gives any maximum of the density on a bond between two like atoms of a non-metal or metalloid to those atoms.", "The remaining notes are on the crystal's structure and ground state.", "Sm is calculated as trivalent, with its 4f electrons held in the core, so their moment and levels are left out. Its PAW file is pslibrary's, regenerated with an added f projector that was set by agreement with VASP.", "Sm's empty 4f level may really lie below the conduction band, and narrow the gap.", "The gap in r²SCAN is usually too narrow, unless a real 4f level lies inside it."], "values": {"mean_charges_e": {"K": 0.85, "Na": 0.87, "Sm": 2.24, "Nb": 2.71, "O": -1.33}, "charges_of_unlike_sites_e": {"O1": -1.27, "O2": -1.35}, "mean_basin_volumes_Å3": {"K": 20.0, "Na": 8.0, "Sm": 15.0, "Nb": 10.2, "O": 15.9}}, "structure": {"origin_choice": 2, "cell": {"a": 5.685, "c": 8.23}, "sites": [["K", "2a", 0.75, 0.25, 0], ["Na", "2c", 0.25, 0.25, 0.2413], ["Sm", "2b", 0.75, 0.25, 0.5], ["Nb", "2c", 0.25, 0.25, 0.7414], ["O", "2c", 0.25, 0.25, 0.9651], ["O", "8j", 0.0186, 0.0186, 0.6692]], "relaxed_in": "r²SCAN", "starting_structure": "a calculated one from the Materials Project"}, "ground_state": {"method": "r²SCAN", "program": "our DFT code", "energy_above_hull_meV_per_atom": 0, "magnetic_order_without_4f_moments": "none"}, "run_times": {"this_property": ["Our DFT code, r²SCAN single point with Bader charges (18 atoms, 150 k-points): 27 s on 4 vCPUs (AMD EPYC)."]}}